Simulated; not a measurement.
{"conductor": "TiSi2 (C54)", "space_group": "Fddd", "boundary": "(131) twin boundary", "disorientation_deg": 67, "guest": "Sn in place of Si", "series": ["The resistance that guests add to the (131) twin boundary of TiSi2 (C54)", "The resistance that Sn adds to conductors' grain boundaries"], "method": "Landauer transmission at zero bias between two semi-infinite perfect crystals, from plane-wave PAW DFT in our DFT code, in r²SCAN, PBEsol and LAK (the meta-GGA of Lebeda, Aschebrock and Kümmel), all on one structure. The junction's potential comes from a slab of 132 atoms, with about 15 Å or more of each crystal, k-points that span 38 Å or more, a Gaussian smearing of 0.1 eV and no search for lower electronic states. Each crystal's potential comes from a bulk run of its own. The plane waves fade out smoothly around 360 eV in r²SCAN, 330 eV in PBEsol and 570 eV in LAK. The conductance per area, G, is averaged over the electrons' energies at 300 K, with the atoms at rest, and is summed over 802 inequivalent k-points in r²SCAN, which the program refined. With G₁ and G₂ the perfect crystals' ballistic conductances, the specific resistance is 1/G − (1/G₁ + 1/G₂)/2, a formula that takes the arriving electrons' directions to be randomised. 1 fΩ m² is 10⁻¹⁵ Ω m². Those sizes and methods are of the cell with 2.74 guests per nm². The clean boundary has the same cutoffs, in its own repeat.", "structure_found_by": "The clean boundary is flat, ordered and at 0 K. 1,175 trials on interatomic potentials, ranked by the learned potential PET-MAD, proposed its forms, at the crystal's own composition. r²SCAN relaxed the best in a periodic bicrystal, whose boundaries are about 14 Å apart, and this is the lowest that ended soundly, or the simplest that ties with it. It was then set between two perfect crystals at r²SCAN's lattice, which were held at the offset of that bicrystal's grains, and r²SCAN relaxed the 21 Å between them again, in a slab with about 7 Å or more of each. At 1.37 guests per nm², a learned potential proposed the guest's sites, r²SCAN relaxed 10 of them, and the lowest sound one was taken. Each denser cell starts from that site in a smaller repeat, with no new search, so it needn't be the lowest form at its coverage, and whether it would form wasn't calculated. Every cell was relaxed as a bicrystal with guests at one of its two boundaries, whose grains could part and slide, and then between perfect crystals as the clean one was. The guests are an ordered array, and not a random one. The dilute guest had no moment over 0.1 μB, so no cell has spin.", "tests": "On 15 ordered grain boundaries in 11 conductors, 25 Å of each crystal in the slab changed the resistance by at most 0.5%. Relaxing a region about 10 Å thicker around each of those boundaries changed its resistance by at most 2%. As a second code, SIESTA with TBtrans repeated 200 of our smaller ordered boundaries in PBEsol, on the same structures and by the same formula. Of those, 95 had a guest, and 183 were drawn at random. It gave no result on 2 more. Our DFT code's whole resistance differed from SIESTA's by a median 1.3%, and by at most 20%. In seven null tests, in which the guest was the host's own atom in a shaken supercell, the resistance came within 1.5% of the clean boundary's, and our margin for a real change is twice that. Without the refined run, what the guests add in the main method moved by a median 0.2% of the clean boundary's resistance, and by at most 3%, in 51 cells of 19 cases. A null test at copper's coherent twin was then 3.6% off, so without that run the margin is 7% at a boundary that reflects under a tenth.", "lab_check": "We found no usable measurement of what a known amount of an impurity adds to a boundary's resistance. On elemental metals' clean boundaries this method missed its lab check, as in earlier studies, since real polycrystals resisted up to several times as much.", "the_dilute_site": {"about": "In r²SCAN, PBEsol and RPBE, on r²SCAN's structures, scaled to each method's lattice, at a fixed length and at 0 K. A negative energy favours the boundary over the guest's lowest such site in the bulk. In 20 tests, twice the area moved such an energy by about 0.04 eV on average (3 to 6% of the mean size), and by 0.2 eV at most. The lab check above isn't of these energies.", "sort": "in place of Si", "distance_from_the_boundary's_plane_A": 0.38, "segregation_energy_eV": {"r²SCAN": -0.11, "PBEsol": -0.15, "RPBE": -0.13}}, "by_coverage": [{"guests_per_nm2": 1.37, "guests'_spacing_along_their_rows_and_between_those_A": [8.3, 8.8], "doubts": ["Some of these results are doubtful; see the notes after them."], "results": {"r²SCAN": {"specific_resistance_fOhm_m2": 1.74, "conductance_per_fOhm_m2": 0.2991, "perfect_crystal's_ballistic_conductance_per_fOhm_m2": 0.624, "percent_of_channels_reflected": 52.1, "program's_estimate_of_the_k_sum's_error_in_the_conductance_percent": 0.7}, "PBEsol": {"specific_resistance_fOhm_m2": 1.73, "conductance_per_fOhm_m2": 0.3003, "perfect_crystal's_ballistic_conductance_per_fOhm_m2": 0.623, "percent_of_channels_reflected": 51.8, "program's_estimate_of_the_k_sum's_error_in_the_conductance_percent": 0.7}, "LAK": {"specific_resistance_fOhm_m2": 1.72, "conductance_per_fOhm_m2": 0.3017, "perfect_crystal's_ballistic_conductance_per_fOhm_m2": 0.628, "percent_of_channels_reflected": 52.0, "program's_estimate_of_the_k_sum's_error_in_the_conductance_percent": 0.7}}, "clean_boundary's_specific_resistance_fOhm_m2": {"r²SCAN": 1.94, "PBEsol": 1.92, "LAK": 1.91}, "added_resistance_fOhm_m2": {"r²SCAN": -0.2, "PBEsol": -0.19, "LAK": -0.19}, "added_as_percent_of_the_clean": {"r²SCAN": -10, "PBEsol": -10, "LAK": -10}, "agreement": "All 3 methods with a value have it lower the resistance, by 10%.", "in_r²SCAN": {"guest's_neighbours_within_1.25_times_its_shortest_bonds_A": {"Si": [2.66, 2.67, 2.72, 2.8, 2.91, 2.98, 3.05, 3.16, 3.32], "Ti": [2.7, 2.79, 2.79, 2.81]}, "widening_over_the_clean_boundary_A": 0.12, "grains'_slide_from_the_start_A": 0.1, "largest_change_in_a_distance_under_3.5_A_from_the_start_A": 0.1, "guest's_Bader_charge_e": -0.16}, "notes_on_the_results": {"doubts": ["In r²SCAN and PBEsol and LAK this cell or the clean one lacks the second, refined self-consistent run, so their difference is less sure."]}}, {"guests_per_nm2": 2.74, "guests'_spacing_along_their_rows_and_between_those_A": [4.9, 7.5], "doubts": ["Some of these results are doubtful; see the notes after them."], "results": {"r²SCAN": {"specific_resistance_fOhm_m2": 1.72, "conductance_per_fOhm_m2": 0.3011, "perfect_crystal's_ballistic_conductance_per_fOhm_m2": 0.624, "percent_of_channels_reflected": 51.7, "program's_estimate_of_the_k_sum's_error_in_the_conductance_percent": 0.7}, "PBEsol": {"specific_resistance_fOhm_m2": 1.71, "conductance_per_fOhm_m2": 0.3014, "perfect_crystal's_ballistic_conductance_per_fOhm_m2": 0.623, "percent_of_channels_reflected": 51.6, "program's_estimate_of_the_k_sum's_error_in_the_conductance_percent": 0.7}, "LAK": {"specific_resistance_fOhm_m2": 1.7, "conductance_per_fOhm_m2": 0.3037, "perfect_crystal's_ballistic_conductance_per_fOhm_m2": 0.629, "percent_of_channels_reflected": 51.7, "program's_estimate_of_the_k_sum's_error_in_the_conductance_percent": 0.7}}, "clean_boundary's_specific_resistance_fOhm_m2": {"r²SCAN": 1.94, "PBEsol": 1.92, "LAK": 1.91}, "added_resistance_fOhm_m2": {"r²SCAN": -0.22, "PBEsol": -0.21, "LAK": -0.21}, "added_as_percent_of_the_clean": {"r²SCAN": -11, "PBEsol": -11, "LAK": -11}, "agreement": "All 3 methods with a value have it lower the resistance, by 11%.", "in_r²SCAN": {"guest's_neighbours_within_1.25_times_its_shortest_bonds_A": {"Si": [2.6, 2.61, 2.72, 2.86, 2.88, 2.97, 3.04, 3.17], "Ti": [2.71, 2.78, 2.82, 2.85]}, "widening_over_the_clean_boundary_A": 0.22, "grains'_slide_from_the_start_A": 0.18, "largest_change_in_a_distance_under_3.5_A_from_the_start_A": 0.17, "guest's_Bader_charge_e": -0.14}, "notes_on_the_results": {"doubts": ["In r²SCAN and PBEsol and LAK this cell or the clean one lacks the second, refined self-consistent run, so their difference is less sure."]}}], "the_boundary": {"about": "In r²SCAN, for the clean boundary in the periodic bicrystal. A bond joins unlike atoms within 3.47 Å. An atom is disturbed if its neighbours lie, as a root mean square, over a tenth of the shortest bond from their places in either grain.", "lattice_constants_A": [4.779, 8.228, 8.521], "energy_J_m2": 0.543, "excess_volume_A3_per_A2": -0.03, "repeat's_area_A2": 36.6, "the_boundary's_plane_is": "no mirror or glide plane", "disturbed_atoms_per_nm2": 32.8, "net_bonds_missing_per_nm2": 2.7, "shortest_distances_A": {"bicrystal": {"Si–Si": 2.42, "Si–Ti": 2.49, "Ti–Ti": 3.11}, "bulk": {"Si–Si": 2.52, "Si–Ti": 2.55, "Ti–Ti": 3.19}}}, "structure_at_2.74_guests_per_nm2": {"guest's_place_among_the_atoms_between_counted_from_0": 28, "repeat_in_the_plane_A": [[4.885, 0.0, 0.0], [1.3787, 7.4844, 0.0]], "lower_crystal": {"fills_the_heights_below_A": 2.976, "vectors_A": [[-4.885, 0.0, 0.0], [-1.3787, -7.4844, 0.0], [-2.5475, -3.482, 2.2912]], "atoms_A": [["Ti", 2.5, 3.424, 12.427], ["Ti", 3.773, 4.034, 9.563], ["Si", 5.047, 3.91, 5.582], ["Si", 5.047, 5.38, 7.816], ["Si", 3.773, 2.508, 7.243], ["Si", 3.773, 5.561, 11.883]]}, "atoms_between_A": [["Si", 3.879, 4.86, 3.24], ["Ti", 5.048, 2.386, 3.265], ["Si", 2.708, 7.392, 3.297], ["Si", 1.434, 5.996, 4.957], ["Ti", 2.604, 3.515, 4.987], ["Si", 3.773, 1.039, 5.014], ["Si", 1.331, 1.376, 5.524], ["Ti", 3.875, 6.384, 5.551], ["Si", 5.048, 3.909, 5.581], ["Si", 3.772, 2.504, 7.234], ["Ti", 0.058, 0.03, 7.276], ["Si", 2.602, 5.043, 7.303], ["Si", 5.043, 5.388, 7.825], ["Ti", 1.327, 2.906, 7.851], ["Si", 2.5, 0.418, 7.874], ["Ti", 3.762, 4.024, 9.531], ["Si", 2.596, 6.5, 9.535], ["Si", 4.928, 1.549, 9.567], ["Si", 2.494, 1.916, 10.094], ["Si", 1.323, 4.41, 10.169], ["Ti", 5.037, 6.902, 10.223], ["Ti", 1.275, 0.557, 11.81], ["Si", 4.914, 3.081, 11.84], ["Si", 3.728, 5.467, 11.881], ["Si", 3.753, 1.062, 12.358], ["Si", 1.294, 5.787, 12.421], ["Ti", 2.44, 3.38, 12.478], ["Si", 0.916, 2.017, 14.168], ["Sn", 3.417, 6.852, 14.204], ["Ti", 4.792, 4.387, 14.238], ["Ti", 3.425, 1.587, 14.922], ["Si", 2.338, 3.982, 15.021], ["Si", 5.853, 6.541, 15.052], ["Ti", 0.967, 0.441, 16.611], ["Si", 4.714, 2.899, 16.67], ["Si", 3.562, 5.402, 16.669], ["Si", 2.266, 2.573, 17.157], ["Ti", 1.117, 5.012, 17.196], ["Si", 3.415, 0.039, 17.25], ["Si", 4.705, 1.413, 18.918], ["Ti", 3.535, 3.879, 18.942], ["Si", 2.355, 6.364, 18.975], ["Si", 4.801, 6.024, 19.476], ["Ti", 2.263, 1.017, 19.502], ["Si", 1.093, 3.498, 19.532], ["Si", 2.362, 4.894, 21.19], ["Ti", 6.076, 7.37, 21.219], ["Si", 3.53, 2.361, 21.256], ["Si", 1.086, 2.022, 21.766], ["Ti", 4.802, 4.498, 21.79], ["Si", 3.635, 6.974, 21.827], ["Si", 3.528, 0.889, 23.485], ["Ti", 2.362, 3.369, 23.515], ["Si", 1.193, 5.843, 23.536]], "upper_crystal": {"fills_the_heights_above_A": 23.801, "vectors_A": [[4.885, 0.0, 0.0], [1.3787, 7.4844, 0.0], [2.5475, 3.482, 2.2912]], "atoms_A": [["Ti", 3.635, 3.977, 26.378], ["Ti", 2.361, 3.366, 23.514], ["Si", 1.087, 3.491, 19.533], ["Si", 1.087, 2.021, 21.767], ["Si", 2.361, 4.893, 21.195], ["Si", 2.361, 1.84, 25.834]]}}, "run_times": ["r²SCAN relaxation between two leads, in our DFT code (90 atoms): 16 s on one H200.", "r²SCAN relaxation of a bicrystal and its third vector, in our DFT code (144 atoms): 17 s on one H100.", "r²SCAN relaxation of a bicrystal and its third vector, in our DFT code (144 atoms): 300 s on 32 vCPUs (Intel Xeon).", "r²SCAN relaxation between two leads, in our DFT code, 2 runs (90 to 180 atoms): 14 to 22 s each on one H100.", "r²SCAN transmission in our DFT code, 3 runs (132 to 264 atoms): 889 to 3,030 s each on 32 vCPUs (AMD EPYC, Intel Xeon).", "PBEsol transmission in our DFT code, 3 runs (132 to 264 atoms): 740 to 3,611 s each on 32 vCPUs (AMD EPYC, Intel Xeon).", "LAK transmission in our DFT code (264 atoms): 353 s on one H100.", "LAK transmission in our DFT code, 2 runs (132 atoms): 2,499 to 3,221 s each on 32 vCPUs (Intel Xeon).", "r²SCAN relaxation of a bicrystal and its third vector, in our DFT code, 2 runs (72 atoms): 62 to 118 s each on 16 vCPUs (AMD EPYC, Intel Xeon Platinum 8375C)."]}